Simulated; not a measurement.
{"formula": "Cs2NbI5Br", "space_group": "I4mm", "property": "refractive index and optical absorption", "method": {"name": "r²SCAN+rVV10 by independent particles, moved to HSE06's gap, without excitons, local fields, phonons or spin–orbit coupling", "program": "dft", "known_error": "We have no test on magnets, and in our tests on 54 other crystals with direct gaps over 1.2 eV, it missed the refractive index measured below the gap by 3% on average."}, "notes": ["Spin–orbit coupling, which is left out, may change the gap and this spectrum.", "The onsets share the error of HSE06's gap. In our one test on a magnet of a 4d or 5d metal HSE06's gap was about 2 eV wider than the measured one, and in 44 magnetic insulators of 3d metals it missed by 0.7 eV on average.", "The remaining notes are on the crystal's structure and ground state.", "Without a U, the gap in r²SCAN+rVV10 of a compound with moments on an open d shell can be several times too narrow.", "r²SCAN+rVV10 can choose the wrong magnetic order, or give one to a crystal that really has none."], "caution": "Some of these results are doubtful; see the notes after them.", "values": {"refractive_index_at_long_wavelengths": 2.16, "electronic_permittivity": 4.66, "refractive_index_at_589_nm": 2.48, "refractive_index_at_589_nm_by_polarisation": {"across c": 2.36, "along c": 2.73}, "birefringence_at_long_wavelengths": 0.093, "birefringence_at_589_nm": 0.379, "abbe_number": null, "onset_of_direct_absorption_at_1_per_μm_eV": 2.08, "onset_above_band_gap_eV": 0.74, "onset_of_direct_absorption_at_10_per_μm_eV": 2.55, "direct_absorption_at_589_nm_per_μm": 1.4, "efficiency_of_an_ideal_solar_cell_0.5_μm_thick_by_direct_absorption_percent": 14.0}, "structure": {"cell": {"a": 8.286, "c": 10.782}, "sites": [["Cs", "4b", 0, 0.5, 0], ["Nb", "2a", 0, 0, 0.2457], ["I", "2a", 0, 0, 0.503], ["I", "8c", 0.2419, 0.2419, 0.2501], ["Br", "2a", 0, 0, 0.0112]], "relaxed_in": "r²SCAN+rVV10", "starting_structure": "a calculated one from the Alexandria database"}, "ground_state": {"method": "r²SCAN+rVV10", "program": "dft", "energy_above_hull_meV_per_atom": 0, "magnetic_order": "antiferromagnetic"}, "notes_on_the_results": {"notes": ["Every transition is moved up by 0.95 eV, which makes the least direct gap 1.33 eV, as in HSE06. That is also its band gap.", "The transition across r²SCAN+rVV10's least direct gap is forbidden or nearly so: its Kane energy 2|p|²/m is under 0.01 eV. The first transition at that point whose mean Kane energy is 1 eV or more lies 1.79 eV higher.", "Direct absorption that is under 1 per μm, but can still matter in a thick piece, begins at the least direct gap of 1.33 eV.", "Some polarisation reaches 1 per μm at 1.60 eV, but from 1.66 to 2.04 eV none does, and only at 2.37 eV do they all. By axis, it is first reached at 2.33 eV across c and 2.05 eV along c. In between, the strongest absorption falls back to 0.01 per μm, at 1.76 eV.", "Up to 8 eV, the mean ε₂, smoothed by 0.1 eV, has peaks of 3.5 at 3.1 eV and 3.4 at 5.2 eV.", "Light of 589 nm lies above the direct gap, so the index there is the real part of a complex one, which we haven't tested and which can change fast with the wavelength. The mean index rises by 0.4302 from 656 to 486 nm, for an Abbe number of 3.5, which doesn't count, since the crystal absorbs at or near those wavelengths.", "Sunlight (AM1.5G) offers 35.2 mA/cm² above the band gap of 1.33 eV, of which a film 500 nm thick on a mirror, with no reflection at its front, absorbs 15.0. With only the radiative loss of a perfect absorber with that gap, a film's efficiency would be 14.0%. That is as uncertain as the absorption near the edge.", "The shift exceeds the gap that it corrects, so the strength of the absorption near the edge is uncertain. Where that absorption is strong, the index is uncertain too, even at long wavelengths. In a magnet one shift for all transitions is crude, and those within an ion's own shell, which colour many such crystals, are missing. If p, d or f levels of I form a band edge, spin–orbit coupling mixes them, which can brighten a weak or forbidden transition, though not one that parity forbids, and can shrink the spread between polarisations.", "The order of its spins splits polarisations that the given structure makes alike, so the spread of the onsets is unsure, and the birefringence may owe something to that order.", "A weaker band lies below the main absorption, and the onset at 1 per μm may be either's."]}, "run_times": {"this_property": ["HSE06 single point with band energies (18 atoms, 16 k-points, bands at 7 k-points, spin-polarised): 61 s on 32 vCPUs (AMD EPYC).", "r²SCAN+rVV10 single point with independent-particle optics (18 atoms, 64 k-points, 256 bands, k·p interpolation between the k-points, spin-polarised): 4.5 min on 16 vCPUs (AMD EPYC).", "r²SCAN+rVV10 single point with independent-particle optics (18 atoms, 64 k-points, 1 k-point for the optics, 36 empty bands, spin-polarised): 2.0 min on 16 vCPUs (AMD EPYC).", "Together these used 2.3 vCPU-hours."]}}